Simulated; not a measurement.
{"formula": "AgCrF6", "space_group": "P-1", "property": "Bader charges", "method": {"name": "r²SCAN+U (U = 1 eV on Cr), with Bader's analysis of the density", "program": "our DFT code", "known_error": "In our tests on over 100 crystals, our DFT code's and VASP's mean charges of an element differed by 0.01 e in the median, and by about 0.3 e at most, in perchlorates, where our DFT code's match a calculation with all the electrons."}, "notes": ["A Bader charge is not an oxidation state: in a salt it's usually smaller, and in an alloy it also counts how the atoms share the space.", "Our own script averages the atoms' charges, and gives any maximum of the density on a bond between two like atoms of a non-metal or metalloid to those atoms.", "The remaining notes are on the crystal's structure and ground state.", "r²SCAN+U can choose the wrong magnetic order, or give one to a crystal that really has none."], "caution": "The crystal's structure or ground state is in some doubt; see the notes after the results.", "structure": {"cell": {"a": 4.903, "b": 5.095, "c": 5.399, "alpha": 64.86, "beta": 88.52, "gamma": 60.37}, "sites": [["Ag", "1a", 0, 0, 0], ["Cr", "1f", 0.5, 0, 0.5], ["F", "2i", 0.1278, 0.1432, 0.2808], ["F", "2i", 0.2645, 0.1644, 0.7346], ["F", "2i", 0.4522, 0.4058, 0.287]], "relaxed_in": "r²SCAN+U (U = 1 eV on Cr)", "starting_structure": "a calculated one, made by putting other elements into a structure from the Materials Project or the Crystallography Open Database and relaxing it with the learned potential PET-OMat"}, "values": {"mean_charges_e": {"Ag": 1.34, "Cr": 2.34, "F": -0.61}, "mean_basin_volumes_Å3": {"Ag": 15.2, "Cr": 6.3, "F": 13.6}}, "ground_state": {"method": "r²SCAN+U", "program": "our DFT code", "energy_above_hull_meV_per_atom": 0, "magnetic_order": "ferrimagnetic"}, "notes_on_the_results": {"notes": ["The remaining notes are on the crystal's structure and ground state.", "The crystal has moments on Ag, which has no U, and in our tests on such compounds the gap in r²SCAN+U was typically a third of HSE06's."]}, "run_times": {"this_property": ["Our DFT code, r²SCAN+U single point with Bader charges (8 atoms, 384 k-points, spin-polarised): 33 s on 16 vCPUs (AMD EPYC)."]}}